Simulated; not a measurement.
{"formula": "Nb6InSb", "space_group": "Pm-3", "property": "relaxed structure and formation energy", "method": {"name": "r²SCAN", "program": "dft", "known_error": "On alloys and other crystals with few anions or none in our tests, it missed measured formation enthalpies by 0.05 eV per atom and volumes by 1.5% on average. Its competing phases and elements may have used one too. Put on one zero, their energies agreed within 0.13 meV per atom in nine of ten, but about one magnetic run in fifty ended in another state."}, "notes": ["A learned potential took the relaxation's first steps, and DFT finished it. No distortion of lower symmetry was looked for, except any that an order of spins or orbitals brings, so the crystal may be unstable against one.", "The values with spin–orbit coupling rest on a further run, with no atom moved and the spins started along c. All the others leave it out.", "The hull is built from a list of measured and predicted phases of these elements, in the same method. Most of those were relaxed by a learned potential and then loosely by DFT, which in a few left the potential's cell as it was.", "In our tests the cohesive energies of 22 transition metals missed by 0.4 eV per atom on average, and a compound carries its elements' errors in proportion.", "The states at the Fermi level are averaged over about 0.1 eV.", "The formation energy is relative to bcc Nb, tetragonal In and rhombohedral Sb.", "Our list of phases has no other structure of this formula, so none was compared."], "caution": "Some of these results are doubtful; see the notes after them.", "structure": {"cell": {"a": 5.297}, "sites": [["Nb", "6f", 0.254, 0, 0.5], ["In", "1a", 0, 0, 0], ["Sb", "1b", 0.5, 0.5, 0.5]], "relaxed_in": "r²SCAN", "before_relaxation": {"source": "a calculated one, made by putting other elements into a structure from the Materials Project or the Crystallography Open Database and relaxing it with the learned potential PET-OMat", "space_group": "Pm-3", "cell": {"a": 5.323}, "sites": [["Nb", "6f", 0.2531, 0, 0.5], ["In", "1a", 0, 0, 0], ["Sb", "1b", 0.5, 0.5, 0.5]]}}, "values": {"formation_energy_eV_per_atom": -0.203, "energy_above_hull_meV_per_atom": 21, "cohesive_energy_eV_per_atom": 5.65, "band_gap_eV": 0.0, "states_at_fermi_level_per_eV_per_atom": 1.23, "unenhanced_sommerfeld_coefficient_mJ_per_K2_per_mol_of_atoms": 2.89, "density_g_per_cm3": 8.87, "volume_Å3_per_atom": 18.57, "magnetic_order": "ferromagnetic", "kind_of_order_is_decided_in_this_method": false, "net_moment_μB_per_formula_unit": 0.6, "formation_energy_with_spin_orbit_eV_per_atom": -0.204, "band_gap_with_spin_orbit_eV": 0.0, "dimensions_of_bonding": 3, "is_polar": false, "nearest_neighbours_Å": {"Nb–Nb": 2.61, "Nb–Sb": 2.95, "Nb–In": 2.97}, "neighbours": {"Nb": "10 Nb (1 at 2.61, 1 at 2.69 and 8 at 3.24 Å), 2 Sb at 2.95 Å and 2 In at 2.97 Å", "In": "12 Nb at 2.97 Å [icosahedron]", "Sb": "12 Nb at 2.95 Å [icosahedron]"}, "lowest_mixture_of_other_formulas": [{"formula": "Nb3In", "space_group": "P4/mmm", "share_of_atoms": 0.5, "formation_energy_eV_per_atom": -0.085, "structure_is_from": "Alexandria"}, {"formula": "Nb3Sb", "space_group": "Pm-3n", "share_of_atoms": 0.5, "formation_energy_eV_per_atom": -0.364, "structure_is_from": "the Materials Project"}], "energy_above_that_mixture_meV_per_atom": 21}, "notes_on_the_results": {"notes": ["The relaxed crystal is itself among the listed phases, one built by analogy with a form of Nb₆AlSb.", "The magnetic order is undecided, since the lowest states are too close to rank with confidence. DFT often gives a metal weak moments that the real one lacks, so this one's may not be real.", "Its states at the Fermi level have no value with spin–orbit coupling, since the ground state and the further runs with it and without it don't all have the same net moment, which may or may not be the coupling's doing."]}, "run_times": {"relaxation_and_ground_state": ["The learned potential PET-MAD, first guess at the structure, which DFT may not use (8 atoms): 14 s on 4 vCPUs (Intel Xeon).", "r²SCAN single point, 8 runs (8 atoms): from 6 s (250 k-points, light settings) to 26 s (250 k-points, spin-polarised, light settings) on 4 vCPUs (AMD EPYC), summing to 1.9 min.", "r²SCAN single point, 3 runs (16 atoms, spin-polarised, light settings): from 8 s (5×5×5 k-mesh) to 14 s (128 k-points) on 16 vCPUs (AMD EPYC), summing to 30 s.", "r²SCAN relaxation (8 atoms, 250 k-points, spin-polarised, 5 steps): 11 s on 16 vCPUs (AMD EPYC).", "r²SCAN single point with band energies (8 atoms, 686 k-points, bands at 98 k-points, spin-polarised): 13 s on 16 vCPUs (AMD EPYC).", "r²SCAN single point with density of states, 2 runs (8 atoms, 128 k-points, 1,024-point k-mesh for the density of states, spin-polarised): 27 s each on 4 vCPUs (AMD EPYC).", "r²SCAN+SOC single point with density of states (8 atoms, 128 k-points, 1,024-point k-mesh for the density of states): 1.7 min on 16 vCPUs (AMD EPYC).", "Together these used 54 vCPU-minutes."]}}